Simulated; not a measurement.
{"material": "amorphous LaAlO₃", "defect": "interstitial Na", "method": "These results are calculated by density functional theory, in the hybrid HSE06 unless a key names another functional. The film is modelled by 6 periodic cells, with no surface, which were chosen from 8 for a low energy and a wide gap. First the learned potential PET-MAD-S 1.6 quenched them from the melt at about 60 K/ps, with springs to keep hot anions from pairing. r²SCAN then aged each by keeping whichever of over 100 local disturbances lowered it, and r²SCAN+rVV10 relaxed it to zero stress. Plain r²SCAN then relaxed its atoms once more. Each site is a random hollow of a cell. The film only relaxes about the defect, and isn't melted or annealed with it, so an impurity that was there during growth may be bonded otherwise. The search can move the defect by a bond or more, and to another place at each charge. Our plane-wave PAW DFT code relaxed each charge at fixed volume and spin, first in r²SCAN (500 eV) from distorted starts and from the neighbouring charges' structures, and then in HSE06 (450 eV) from the best of those, at the k-point (¼, ¼, ¼), with Γ too for the band edges. Spin–orbit coupling and zero-point motion are left out. Charged cells have Kumagai and Oba's correction, and vertical levels that of Gake et al., both in our own code, with the film's dielectric constants from perturbation theory in r²SCAN, at Γ in one to three of its cells.", "known_error": "In our tests, mostly on vacancies, H and main-group guests in oxides and nitrides, a site's thermodynamic level in HSE06 moved by 0.05 eV in VASP at the same structures (root mean square), by 0.2 in a cell four times as large, and by 0.2 with 60% more starts, which moved a mean of six sites by 0.1. Most hardly moved, and a few by 1 eV or more. Those starts moved HSE06's vertical levels by 0.4 eV, and formation energies in both HSE06 and r²SCAN by 0.2, apart from two sites in Si₃N₄. Where we compared them, HSE06's gaps of such cells lay from about 1.5 eV under measured ones (SiO₂ and AlN) to about 1 over (Nb₂O₅), so whether a level near an edge is in a real film's gap isn't settled.", "check_against_measurements": "In HSE06, eleven vertical levels in amorphous oxides were 0.9 eV from measured absorption, photoemission and detrapping energies (root mean square), which misses our bar of 0.6, though an absorption also has the attraction that these leave out. The error in a change was 1.2 eV, against 2.1 for predicting none. HSE06's thermodynamic levels in two silicate glasses failed against redox potentials in melts: under 80% of pairs were in order, and changes were worse than predicting none. A melt compensates each charge and these cells don't, and the errors follow the defect's charge, by about 1 eV for each unit.", "definitions": "A level is the Fermi level at which two relaxed charges are equal in energy, whatever barrier lies between them. A vertical level keeps the atoms of its first charge, and has no attraction between electron and hole. Each method's edges are its own highest filled and lowest empty levels of the same cell with nothing added. They can be tail states, and they and the film's own traps can lie on the miscoordinated atoms that a fast quench leaves. U is the level at which a charge gains an electron less that at which it loses one. It is given only at sites where every carrier is on or beside the defect, and the spin on the Na changes in both steps with no bond between anions made or broken, so its mean needn't be the difference of the mean levels. A carrier counts as spread if under about half of it lies in a sphere of 15 atoms' volume. So small a cell can't hold a shallow, hydrogen-like state. A state with no unpaired electron is spin-restricted. Each method has its own state of each charge, which is the lowest that it found, except that one with a spread carrier has to be 0.7 eV lower to count, and one with a carrier trapped elsewhere 0.5 eV. Charges that weren't tried can be lower, as the film itself can trap further carriers. A bond is any contact within 0.45 Å of the covalent radii's sum that no third atom bridges at over 80°. Formation energies have the Fermi level at the method's own valence edge, and exchange atoms with bcc Na. They leave out what the glass itself gained, where undoing the defect shows a gain. If the Na held all the change, its formal valence would be the charge. An atom's spin or share is that in its Voronoi cell.", "charges_tried": ["+1", "0"], "site": "4 of 6", "place_angstrom": [1.86, 3.96, 3.41], "the_host_cells_atoms_by_number_of_bonds_in_r2scan": {"Al": {"4": 18, "5": 3}, "La": {"5": 1, "6": 6, "7": 10, "8": 4}, "O": {"3": 24, "4": 37, "5": 2}}, "structure_before_relaxing_made_from_the_r2scan_host": {"lattice_angstrom": [[11.902, 0.351, 0.035], [0.346, 11.219, -0.423], [0.026, -0.409, 11.36]], "positions_angstrom": {"Al1": [9.3, 8.89, 8.03], "Al2": [11.75, 7.16, 7.25], "Al3": [11.86, 4.49, 6.2], "Al4": [4.35, 1.67, 6.8], "Al5": [8.43, 8.56, 0.82], "Al6": [2.98, 4.96, 9.39], "Al7": [7.0, 9.37, 9.69], "Al8": [3.85, 4.18, 2.3], "Al9": [6.9, 2.57, 5.66], "Al10": [3.5, 7.81, 3.26], "Al11": [11.81, 8.93, 9.89], "Al12": [4.44, 10.61, 8.64], "Al13": [4.52, 2.49, 10.44], "Al14": [7.47, 3.2, 0.11], "Al15": [6.92, 3.77, 2.6], "Al16": [9.24, 3.97, 4.76], "Al17": [11.14, 1.96, 3.05], "Al18": [2.06, 10.48, 10.51], "Al19": [3.44, 1.39, 0.8], "Al20": [4.9, 1.44, 3.65], "Al21": [9.99, 2.93, 9.36], "La22": [5.13, 9.78, 1.43], "La23": [1.77, 1.89, 4.65], "La24": [2.36, 7.33, 0.39], "La25": [8.06, 5.72, 7.54], "La26": [3.8, 4.68, 5.91], "La27": [9.76, 8.42, 4.97], "La28": [6.03, 10.13, 5.41], "La29": [9.62, 0.05, 11.1], "La30": [11.67, 9.86, 2.2], "La31": [1.97, 9.15, 6.77], "La32": [8.18, 0.57, 3.15], "La33": [9.5, 5.98, 2.02], "La34": [11.05, 5.88, 10.09], "La35": [6.25, 5.96, 11.46], "La36": [5.01, 7.25, 8.21], "La37": [10.38, 0.74, 6.16], "La38": [7.34, 1.38, 8.5], "La39": [1.22, 1.65, 8.37], "La40": [0.93, 6.02, 3.69], "La41": [6.2, 6.78, 4.0], "La42": [1.05, 3.59, 0.58], "O43": [6.67, 6.02, 9.24], "O44": [5.27, 9.36, 9.53], "O45": [6.36, 11.12, 3.05], "O46": [8.87, 2.27, 10.58], "O47": [7.46, 8.31, 5.11], "O48": [4.96, 0.54, 7.99], "O49": [7.23, 2.28, 1.58], "O50": [0.37, 2.91, 2.79], "O51": [3.19, 5.73, 7.82], "O52": [6.2, 2.88, 10.28], "O53": [7.64, 4.69, 0.99], "O54": [12.26, 10.57, 10.26], "O55": [4.11, 6.01, 10.33], "O56": [9.74, 10.0, 6.77], "O57": [2.66, 10.66, 8.82], "O58": [8.08, 4.72, 3.63], "O59": [3.86, 3.14, 0.79], "O60": [9.28, 10.05, 1.13], "O61": [11.23, 5.34, 0.81], "O62": [9.39, 4.5, 8.97], "O63": [1.52, 5.15, 10.35], "O64": [2.8, 2.41, 6.84], "O65": [12.05, 8.43, -0.02], "O66": [2.43, 5.17, 1.93], "O67": [9.97, 7.36, 7.38], "O68": [11.64, 3.03, 9.91], "O69": [3.3, 3.22, 9.47], "O70": [9.7, 1.56, 8.29], "O71": [3.51, 6.43, 4.32], "O72": [8.2, 3.64, 6.13], "O73": [6.38, 2.58, 3.97], "O74": [10.9, 7.7, 3.02], "O75": [7.8, 10.93, 9.62], "O76": [3.91, 0.74, 2.31], "O77": [11.94, 5.48, 7.62], "O78": [9.17, 7.18, 0.04], "O79": [2.93, 9.75, 0.13], "O80": [1.45, 4.36, 5.23], "O81": [5.48, 4.82, 2.44], "O82": [4.25, 0.88, 5.23], "O83": [11.83, 2.78, 6.47], "O84": [4.68, 8.94, 3.89], "O85": [0.63, 7.84, 8.44], "O86": [10.08, 10.42, 3.91], "O87": [5.85, 6.05, 6.28], "O88": [10.1, 9.11, 9.56], "O89": [4.31, 0.71, 10.6], "O90": [1.86, 8.15, 2.77], "O91": [4.45, 7.54, 1.73], "O92": [7.6, 8.51, 8.27], "O93": [3.75, 3.02, 3.64], "O94": [6.97, 8.97, -0.08], "O95": [0.71, -0.14, 6.87], "O96": [4.27, 9.36, 7.08], "O97": [5.56, 2.94, 6.74], "O98": [7.63, 7.64, 2.16], "O99": [1.78, 1.26, 0.33], "O100": [10.35, 1.06, 1.81], "O101": [12.06, 0.73, 3.94], "O102": [12.3, 7.82, 5.73], "O103": [7.41, 0.93, 6.06], "O104": [10.54, 5.09, 5.1], "O105": [9.74, 2.4, 4.11], "Na106": [1.86, 3.96, 3.41]}}, "gap_in_hse06_ev": 5.37, "gap_in_r2scan_ev": 4.31, "levels": [{"charges": "+1/0", "above_valence_edge_in_hse06_ev": 4.95, "below_conduction_edge_in_hse06_ev": 0.42, "above_valence_edge_in_r2scan_ev": 4.07, "notes_on_hse06": ["Here a carrier lies mainly on the film's atoms beyond the defect's first neighbours at charge 0, in a trap that the film has anyway or that the defect made."]}], "states_in_hse06": [{"charge": "+1", "unpaired_electrons": 0, "lowest_of_the_charges_tried_at_fermi_levels": "below 4.95 eV", "formation_energy_in_r2scan_ev": -2.29, "correction_included_in_hse06_ev": 0.16, "bonds_of_the_added_Na": "O at 2.18, O at 2.27, O at 2.33, O at 2.46, O at 2.62 Å", "other_minima": [{"uncorrected_energy_over_this_in_hse06_ev": 0.37, "unpaired_electrons": 0}], "unpaired_electrons_tried_in_either_method": [0], "starts": {"HSE06": 3, "r²SCAN": 8}, "largest_force_ev_per_angstrom": 0.043, "relaxed_positions_of_atoms_that_moved_over_0.15_angstrom": {"Al5": [8.48, 8.4, 0.81], "Al6": [3.17, 4.98, 9.44], "Al10": [3.23, 8.21, 3.56], "Al17": [10.96, 2.08, 2.91], "La22": [5.12, 9.89, 1.04], "La23": [2.13, 0.57, 4.93], "La25": [8.18, 5.58, 7.37], "La27": [9.66, 8.5, 4.89], "La28": [6.03, 10.17, 5.56], "La30": [11.55, 9.79, 2.07], "La31": [2.11, 9.02, 6.73], "La33": [9.67, 5.75, 1.94], "La35": [6.57, 5.85, 11.23], "La36": [5.16, 7.22, 8.12], "La40": [0.86, 6.19, 3.73], "La41": [6.19, 6.78, 3.82], "La42": [1.02, 3.72, 0.46], "O43": [6.8, 5.94, 9.05], "O44": [5.3, 9.39, 9.7], "O47": [7.33, 8.5, 4.84], "O50": [-0.46, 3.3, 2.32], "O51": [3.37, 5.7, 7.85], "O55": [4.26, 6.03, 10.44], "O61": [11.55, 5.8, 0.73], "O63": [1.67, 5.22, 10.31], "O64": [2.75, 2.19, 6.77], "O65": [12.13, 8.52, -0.13], "O66": [2.42, 5.05, 2.12], "O67": [9.88, 7.4, 7.24], "O71": [3.3, 6.76, 4.56], "O78": [9.16, 7.02, -0.04], "O82": [4.52, 0.91, 5.32], "O83": [11.73, 2.79, 6.69], "O84": [3.28, 9.62, 4.6], "O87": [5.89, 6.11, 6.13], "O89": [4.27, 0.66, 10.74], "O90": [1.71, 8.16, 2.64], "O91": [4.54, 8.11, 2.37], "O92": [7.54, 8.63, 8.18], "O94": [7.06, 8.85, -0.15], "O95": [0.79, -0.22, 6.71], "O96": [4.41, 9.36, 7.24], "O98": [7.71, 7.41, 2.09], "O100": [10.25, 0.92, 1.83], "O101": [12.27, 1.22, 3.68], "O103": [7.31, 0.87, 6.15], "O105": [9.66, 2.27, 4.14], "Na106": [1.43, 3.09, 3.55]}}, {"charge": "0", "unpaired_electrons": 1, "carriers": "some trapped elsewhere in the film", "lowest_of_the_charges_tried_at_fermi_levels": "above 4.95 eV", "formation_energy_in_r2scan_ev": 1.78, "bonds_of_the_added_Na": "O at 2.19, O at 2.26, O at 2.35, O at 2.41, O at 2.48 Å", "atoms_with_most_spin": [{"atom": "La28", "spin": 0.29, "from_the_added_atom_angstrom": 6.8, "bonds": "O at 2.28, O at 2.48, O at 2.51, O at 2.59, O at 2.81, O at 2.81 Å"}, {"atom": "La41", "spin": 0.25, "from_the_added_atom_angstrom": 6.1, "bonds": "O at 2.31, O at 2.44, O at 2.49, O at 2.56, O at 2.67, O at 2.88, O at 3.06 Å"}], "unpaired_electrons_tried_in_either_method": [1], "starts": {"HSE06": 2, "r²SCAN": 23}, "largest_force_ev_per_angstrom": 0.04, "relaxed_positions_of_atoms_that_moved_over_0.15_angstrom": {"Al6": [3.13, 4.93, 9.48], "Al8": [3.89, 4.04, 2.41], "Al10": [3.21, 8.18, 3.53], "Al13": [4.5, 2.36, 10.56], "Al17": [10.98, 2.12, 2.92], "Al19": [3.29, 1.37, 0.97], "La22": [5.15, 9.9, 1.04], "La23": [2.17, 0.55, 4.88], "La25": [8.13, 5.66, 7.3], "La28": [6.29, 9.99, 5.84], "La30": [11.59, 9.8, 2.05], "La33": [9.62, 5.81, 1.95], "La34": [11.07, 5.98, 9.98], "La35": [6.55, 5.97, 11.23], "La41": [6.12, 6.91, 3.87], "La42": [1.0, 3.73, 0.47], "O43": [6.82, 6.12, 9.04], "O44": [5.28, 9.38, 9.7], "O45": [6.36, 11.09, 2.73], "O48": [4.98, 0.59, 8.19], "O50": [-0.46, 3.36, 2.38], "O51": [3.34, 5.57, 7.86], "O54": [12.2, 10.66, 10.16], "O55": [4.26, 6.02, 10.4], "O61": [11.45, 5.73, 0.68], "O63": [1.65, 5.24, 10.35], "O64": [2.83, 2.16, 6.73], "O66": [2.37, 4.9, 2.19], "O71": [3.31, 6.68, 4.48], "O75": [7.76, 11.04, 9.72], "O76": [3.71, 0.63, 2.47], "O81": [5.45, 4.78, 2.62], "O82": [4.63, 0.7, 5.34], "O83": [11.69, 2.83, 6.74], "O84": [2.84, 9.55, 4.55], "O86": [10.27, 10.49, 3.88], "O89": [4.23, 0.61, 10.83], "O90": [1.68, 8.05, 2.58], "O91": [4.4, 8.06, 2.18], "O92": [7.52, 8.84, 8.08], "O93": [3.77, 2.85, 3.74], "O94": [7.1, 8.93, -0.19], "O96": [4.36, 9.36, 7.26], "O99": [1.65, 1.31, 0.41], "O101": [12.3, 1.26, 3.66], "Na106": [1.44, 3.08, 3.58]}}]}